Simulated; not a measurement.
{"formula": "Li3PtIn3O8", "space_group": "R-3m", "property": "spin–orbit splittings at the band edges", "method": {"name": "r²SCAN with spin–orbit coupling", "program": "dft", "known_error": "In our tests on 11 semiconductors with no atom heavier than tellurium, r²SCAN's split-off energies were typically 5% under the measured ones (in Carrier and Wei, arXiv:cond-mat/0403409), while its gaps are usually too narrow, and its spin splittings have had only one test against measurement (Sakano et al., arXiv:1205.3005)."}, "notes": ["The bands, and so the gap, were made self-consistent with spin–orbit coupling, with no atom moved.", "The crystal has an inversion, which with time reversal keeps every level twofold, so no band's spins are split.", "The remaining notes are on the crystal's structure and ground state.", "In our tests on compounds of Rh, Ir, Pd, Pt or Au with oxygen or a halogen, the gap in r²SCAN was typically 30 to 50% narrower than HSE06's, which may itself be too wide.", "With spin–orbit coupling a gap in r²SCAN is usually too narrow, so it needn't be nearer the real one than the gap without."], "values": {"r²SCAN_gap_without_the_coupling_eV": 2.69, "r²SCAN_gap_with_the_coupling_eV": 2.48, "valence_top_at": "Γ", "conduction_bottom_at": "Γ", "valence_split_off_energy_eV": 0.35, "valence_spin_splitting_meV": 0, "valence_spin_splitting_coefficient_α_eV_Å": 0, "conduction_spin_splitting_meV": 0, "conduction_spin_splitting_coefficient_α_eV_Å": 0}, "structure": {"cell": {"a": 6.354, "c": 14.679}, "sites": [["Li", "9d", 0.5, 0, 0.5], ["Pt", "3a", 0, 0, 0], ["In", "9e", 0.5, 0, 0], ["O", "6c", 0, 0, 0.2539], ["O", "18h", 0.1545, 0.8455, 0.0754]], "relaxed_in": "r²SCAN", "starting_structure": "a calculated one from the Alexandria database"}, "ground_state": {"method": "r²SCAN", "program": "dft", "energy_above_hull_meV_per_atom": 35, "magnetic_order": "none"}, "notes_on_the_results": {"notes": ["Without the coupling, the valence edge at Γ has three levels within 23 meV. With it, the second pair of levels there lies 342 meV lower than the first, and the third 354 meV lower. That fits one threefold level which the crystal field has split, with a split-off energy of 347 meV, though the levels' orbitals weren't examined. The coupling has the reverse of its sign in p orbitals, so papers often give this energy a minus sign.", "Without the coupling, the conduction edge isn't a threefold level that lies clear of the other bands, so it gets no split-off energy."]}, "run_times": {"this_property": ["r²SCAN+SOC single point with band energies (15 atoms, 4×4×4 k-mesh, with a search for the band edges over many further k-points): 7 s on 16 vCPUs (Intel Xeon)."]}}